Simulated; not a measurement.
{"formula": "C6H10O3", "space_group": "P-1", "property": "refractive index and optical absorption", "method": {"name": "r²SCAN+rVV10 by independent particles, moved to HSE06's gap, without excitons, local fields, phonons or spin–orbit coupling", "program": "dft", "known_error": "In our tests on three crystals of molecules or rare-gas atoms the refractive index was 6 to 9% too high, partly because their relaxed cells are denser than the measured ones."}, "notes": ["Local fields, which are strong in a molecule or a molecular ion, would lower the index most along its bonds, and can halve the birefringence, though they hardly changed a carbonate's.", "The onsets rest on HSE06's gap, which is too narrow in such crystals, and leave out excitons, which lower a real edge and so take back much of that error, or reverse it. In our two tests, that gap lay 0.3 and 0.4 eV above the measured edge of absorption.", "The remaining notes are on the crystal's structure and ground state.", "In a crystal of molecules, the gap in r²SCAN+rVV10 was typically 35 to 45% narrower than by G₀W₀ in our tests."], "values": {"refractive_index_at_long_wavelengths": 1.7, "electronic_permittivity": 2.87, "refractive_index_at_589_nm": 1.74, "refractive_index_at_589_nm_by_polarisation": {"at 5° from a": 1.55, "at 32° from b": 1.66, "at 48° from c": 1.98}, "birefringence_at_long_wavelengths": 0.355, "birefringence_at_589_nm": 0.426, "abbe_number": 19, "onset_of_direct_absorption_at_1_per_μm_eV": 3.9, "onset_above_band_gap_eV": 0.16, "onset_of_direct_absorption_at_10_per_μm_eV": 4.03, "direct_absorption_at_589_nm_per_μm": 0, "efficiency_of_an_ideal_solar_cell_0.5_μm_thick_by_direct_absorption_percent": 0.1}, "structure": {"cell": {"a": 6.646, "b": 6.908, "c": 7.738, "alpha": 111.48, "beta": 95.07, "gamma": 107.91}, "sites": [["C", "2i", 0.1302, 0.1919, 0.3751], ["C", "2i", 0.1372, 0.318, 0.0959], ["C", "2i", 0.1903, 0.3164, 0.5931], ["C", "2i", 0.1819, 0.3709, 0.3021], ["C", "2i", 0.268, 0.5773, 0.4489], ["C", "2i", 0.2779, 0.5583, 0.6297], ["H", "2i", -0.0291, 0.1988, 0.0274], ["H", "2i", 0.0422, 0.9146, 0.6787], ["H", "2i", 0.0486, 0.2829, 0.6551], ["H", "2i", 0.1587, 0.4666, 0.0691], ["H", "2i", 0.2221, 0.083, 0.3242], ["H", "2i", 0.2454, 0.2392, 0.0255], ["H", "2i", 0.3102, 0.2743, 0.6631], ["H", "2i", 0.3693, 0.7871, 0.3306], ["H", "2i", 0.4094, 0.7727, 0.0267], ["H", "2i", 0.4605, 0.0016, 0.7972], ["O", "2i", 0.3341, 0.7825, 0.4525], ["O", "2i", 0.3475, 0.7208, 0.7869], ["O", "2i", 0.469, 0.8372, 0.1642]], "relaxed_in": "r²SCAN+rVV10", "starting_structure": "a measured one from the Crystallography Open Database"}, "ground_state": {"method": "r²SCAN+rVV10", "program": "dft", "energy_above_hull_meV_per_atom": 134, "magnetic_order": "none"}, "notes_on_the_results": {"notes": ["Every transition is moved up by 0.91 eV, which makes the least direct gap 3.88 eV, as in HSE06. The band gap in HSE06 is 3.74 eV, and without phonons nothing is absorbed between the two.", "The transition across r²SCAN+rVV10's least direct gap, at Γ, is forbidden or nearly so: its Kane energy 2|p|²/m is under 0.01 eV. The first transition at that point whose mean Kane energy is 1 eV or more lies 0.75 eV higher.", "Some polarisation reaches 1 per μm at 3.89 eV, and each has done so by 5.21 eV. But they don't all reach it at once until 6.06 eV.", "Up to 11 eV, the mean ε₂, smoothed by 0.1 eV, has peaks of 3.6 at 4.3 eV, 0.30 at 6.2 eV and 2.3 at 7.8 eV.", "The remaining notes are on the crystal's structure and ground state.", "Its volume ends 7% smaller than in the measured structure from which it began. The calculation leaves out thermal and zero-point expansion."]}, "run_times": {"this_property": ["HSE06 single point with band energies (38 atoms, 36 k-points, bands at 7 k-points): 21 s on 16 vCPUs (AMD EPYC).", "r²SCAN+rVV10 single point with independent-particle optics (38 atoms, 64 k-points, 134 bands, k·p interpolation between the k-points): 25 s on 16 vCPUs (AMD EPYC).", "r²SCAN+rVV10 single point with independent-particle optics (38 atoms, 64 k-points, 1 k-point for the optics, 51 empty bands): 18 s on 16 vCPUs (AMD EPYC).", "Together these used 17 vCPU-minutes."]}}